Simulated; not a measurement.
{"film": "amorphous InGaZnO₄ of low density (5.53 g/cm³)", "defect": "an oxygen vacancy", "method": "Plane-wave PAW DFT in VASP 6.6.1, with the potentials In_d, Ga_d_GW, Zn, O and H, at 450 eV, in a periodic amorphous cell of about 72 metal atoms, made self-consistent at the one k-point (¼, ¼, ¼). Each run begins with a rough one in PBEsol, which in a charged cell gives a BRMIX warning, as it starts from neutral atoms. Every run is a single point at a structure that r²SCAN relaxed in our DFT code, in a cell that a learned potential had quenched. A defect's structure is a minimum from a search about one site. It needn't be the lowest there, nor its charge the stable one. The cell has one defect for about 100 O, and a uniform background cancels any charge. Its O are matched to the perfect film's by the least movement, which also names any vacant site, and a distance from the defect is from the nearest of that site and its H. r²SCAN and LAK are meta-GGAs, and HSE06 is a screened hybrid. A shift is a core electron's binding energy, as XPS sees it, less its element's mean in the perfect cell. An initial-state shift has no hole, and is that of the depth of r²SCAN's 1s level, for the metals too. A shift with the hole comes from the cost in total energy of taking an electron from one atom's O 1s, In 3d, Ga 2p or Zn 2p shell and out of the cell, while the valence electrons relax, without spin, and the atoms and the other core electrons are held. That cost less the 1s level's depth is set against its mean over eight O, or two atoms of that metal, drawn at random from the perfect cell, and the difference is added to the initial-state shift. A defect's cell is aligned with the perfect one on the levels of the half of the atoms that lie furthest from the defect. The atoms described are any hydroxyl's O, the nearest metal to any H on metal and, where electrons are trapped, the nearby metal or pair of metals whose spheres gain most s electrons in r²SCAN. Beside an H, those must also match the metals that hold the electrons in our DFT code. If that leaves no O or no metal, the most changed one is added, which is that within 4 Å whose 1s level the defect moves most, up or down. In, Ga and Zn count as bonded to O within 2.65, 2.35 and 2.5 Å, and to H within 2.45, 2.2 and 2.25, and H to O within 1.3.", "film's_making": "The film is modelled by 8 cubic, periodic and stoichiometric cells of 168 atoms, with no surface and no hydrogen of their own. A learned potential cooled each from a melt, at 10 K/ps from 1,900 to 700 K, in a swollen box that it then released, which left it less dense, with wider voids. r²SCAN relaxed the cells to zero pressure, though a cube keeps a shear stress of about 1 GPa, and aged them: it put a vacancy (neutral, and +2) or a proton at each O, or a hydride beside each metal atom, relaxed, undid that and relaxed again, and kept any form that was over 0.04 eV lower with no O–O or metal–metal bond. A wider search can still find lower ones. A sputtered or ALD film isn't made so, and its structure may differ.", "known_errors": "An initial-state shift can have the wrong sign beside a defect: in our first 450 or so defects, r²SCAN's hole added 0.4 to 1.0 eV at a hydroxyl, and took 0.3 to 1.0 eV from a metal with trapped electrons, 0.2 ± 0.1 from a hydride's metal and 0.1 ± 0.2 from an O beside a vacancy. Beside a charged defect that was alone, with no free carriers, the shifts would be roughly 0.2 eV higher for each positive charge and lower for each negative one, which can be 100% of them, and that isn't added. The few drawn atoms leave the zero of the shifts with a hole unsure by about 0.04 eV, or 8% of a shift of 0.5 eV. In five defects' cells, a cutoff of 600 eV or four k-points moved r²SCAN's shifts by at most 0.01 eV, or 2% of their mean size. Between gases, such shifts were within about 5% of those of PySCF with all electrons, though each metal had only two or three gases. No larger cell was tried, and no second code has repeated a film.", "lab_check": "Against hydroxyls' measured O 1s shifts in eight crystalline hydroxides and oxyhydroxides, r²SCAN's were 14% (0.16 eV) off on average, mostly too small, which passes our bar of 25%. LAK's and HSE06's were 12% off. In amorphous InGaZnO₄, ZnGa₂O₄ and ZnAl₂O₄, seven separations of O 1s from a metal's line, less the same in that metal's own oxide, were 92% (0.23 eV) off in r²SCAN, which misses that bar, though the sources themselves scatter by 0.1 to 0.3 eV. The shifts of metal–metal bonds in GaSe and InSe had the right sign and were 33% too small, but are too few for a test. No shift at a vacancy or a hydride was checked.", "series": "XPS shifts: oxygen vacancies in amorphous InGaZnO₄ of low density (5.53 g/cm³)", "cell": {"name": "cell 3, site 116", "atoms_with_no_defect": "In24 Ga24 Zn24 O96", "side_Å": 13.13, "film's_density_g/cm³": 5.53}, "charge": "0", "metals_about_the_vacant_site_in_the_perfect_film": "GaZn2", "atoms_within_4_Å_of_the_defect_or_described_below,_by_their_numbers_in_this_cell,_xyz_in_Å": "the vacant site: 0.00 0.00 0.00; Zn 60: 1.08 1.16 -0.56; Ga 45: 0.48 0.44 1.75; Zn 54: 0.66 -2.26 -0.86; O 104: 2.09 -0.99 -1.05; O 158: -1.32 0.84 2.23; O 163: 0.75 -1.25 2.49; O 134: 0.99 3.08 -0.31; O 100: -0.37 -3.24 0.32; Zn 53: -0.56 -2.51 2.04; O 78: 1.67 1.44 -2.49; O 80: 1.77 1.34 2.83; O 114: -0.26 -2.32 -2.79; Ga 47: 3.61 -1.28 -0.02; In 9: 2.30 -0.45 -3.10; O 136: -2.56 -2.17 2.10; O 119: 3.60 -0.46 1.60; Zn 66: -2.56 -0.37 3.01", "about_this_form": ["In r²SCAN this form's highest filled level lies over the conduction edge or within 0.3 eV of it, so in a larger cell the band may take its electrons."], "atoms": [{"line": "O 1s of atom 104", "is": "the most changed O within 4 Å", "neighbours_(and_how_many_O_each_metal_has)": "Ga at 1.85 Å (4 O), Zn at 1.92 Å (4 O), In at 2.14 Å (5 O), Zn at 2.42 Å (3 O)", "from_the_defect_Å": 2.54, "in_the_perfect_film": "Ga at 1.82 Å (4 O), Zn at 1.99 Å (4 O), In at 2.09 Å (5 O)", "moved_from_there_Å": 0.22, "initial-state_shift_in_r²SCAN_eV": 0.41, "of_which_the_change_from_the_perfect_film_eV": 0.53, "shift_with_the_hole_eV": {"r²SCAN": 0.24, "LAK": 0.2, "HSE06": 0.2}}, {"line": "Ga 2p of atom 45", "is": "a metal with a share of the trapped electrons", "neighbours": "O at 1.86, 1.91 and 1.91 Å; nearest metal Zn at 2.49 Å", "from_the_defect_Å": 1.87, "in_the_perfect_film": "O at 1.83, 1.83, 1.85 and 1.85 Å; nearest metal Zn at 3.03 Å", "moved_from_there_Å": 0.3, "s_electrons_gained_in_r²SCAN": 0.1, "initial-state_shift_in_r²SCAN_eV": -0.61, "of_which_the_change_from_the_perfect_film_eV": 0.06, "shift_with_the_hole_eV": {"r²SCAN": -1.22, "LAK": -1.27, "HSE06": -1.35}}, {"line": "Zn 2p of atom 60", "is": "a metal with a share of the trapped electrons", "neighbours": "O at 1.94, 2.04 and 2.42 Å; nearest metal Ga at 2.49 Å", "from_the_defect_Å": 1.68, "in_the_perfect_film": "O at 1.87, 1.88 and 1.93 Å; nearest metal Ga at 3.03 Å", "moved_from_there_Å": 0.42, "s_electrons_gained_in_r²SCAN": 0.05, "initial-state_shift_in_r²SCAN_eV": 0.36, "of_which_the_change_from_the_perfect_film_eV": 0.28, "shift_with_the_hole_eV": {"r²SCAN": -0.34, "LAK": -0.39, "HSE06": -0.46}}], "other_atoms_within_4_Å": {"columns": "the atom (and its neighbours), its distance from the defect in Å, its initial-state shift in r²SCAN, and the change in that from the perfect film, in eV", "rows": ["Zn 54 (4 O) 2.50 0.12 0.49", "O 158 (InGaZn) 2.73 -0.31 -0.06", "O 163 (GaZn2) 2.88 -0.72 -0.12", "O 134 (InGaZn) 3.25 -0.67 -0.20", "O 100 (GaZn2) 3.27 -0.40 0.06", "Zn 53 (4 O) 3.28 -0.49 -0.09", "O 78 (InZn3) 3.33 -0.03 -0.15", "O 80 (Ga2Zn) 3.60 -0.63 -0.37", "O 114 (GaZn3) 3.64 0.42 -0.08", "Ga 47 (4 O) 3.83 0.07 0.13", "In 9 (5 O) 3.89 0.07 0.17", "O 136 (InZn3) 3.95 -0.03 -0.03", "O 119 (Ga3) 3.97 -0.26 -0.11", "Zn 66 (4 O) 3.97 -0.10 0.04"]}, "initial-state_shifts_in_r²SCAN_of_the_cell's_95_O": {"mean_change_from_the_perfect_film_of_the_10_within_4_Å_eV": -0.05, "greatest_eV": {"here": 0.72, "at_the_same_sites_in_the_perfect_film": 0.8}, "number_over_+0.8_eV": {"here": 0, "at_the_same_sites_in_the_perfect_film": 1}}, "mean_seconds_for_one_hole_on_16_vCPUs,_with_the_last_two_starting_from_r²SCAN's_orbitals": {"the start in PBEsol": 290, "r²SCAN": 526, "LAK": 523, "HSE06": 2809}, "run_times": ["r²SCAN ground state, with core levels and field gradients, in VASP, 2 runs (167 to 168 atoms): 698 to 896 s each on 16 vCPUs (AMD EPYC, Intel Xeon).", "single points with a core hole in r²SCAN, then LAK, then HSE06, in VASP, 3 runs (167 atoms): 3,908 to 4,614 s each on 16 vCPUs (AMD EPYC, Intel Xeon).", "LAK ground state, with core levels and field gradients, in VASP (167 atoms): 982 s on 16 vCPUs (AMD EPYC).", "HSE06 ground state, with core levels and field gradients, in VASP (167 atoms): 3,698 s on 16 vCPUs (AMD EPYC)."]}